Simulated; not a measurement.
{"formula": "Ca6Te5Se", "space_group": "C2/m", "property": "surface energy and band edges", "of": {"face": "(0 1 0)", "termination": "Ca2Te2, with Ca2TeSe at 2.19 Å beneath it as cut"}, "method": {"name": "r²SCAN+rVV10 on a slab, with HSE06 for the band edges that are marked so", "program": "dft", "known_error": "In our tests on ten faces, ionisation energies were on average 0.4 eV off in HSE06 and 0.8 in r²SCAN, and up to 1.1 and 1.7 too low (MgO), and seven faces' affinities 0.3 and 0.4 eV off on average, and up to 0.9 and 1.2; the surface energy is untested."}, "notes": ["The band edges are the crystal's own, and leave out the face's states in the gap.", "The cut breaks 14.4 Ca–Te (3.15 to 3.21 Å) bonds per nm², for the two new faces together.", "The slab is bare and stoichiometric. A learned potential (PET-OMat) chose its cut and starting positions, from which r²SCAN+rVV10 relaxed it, with its middle held. A reconstruction may have been missed.", "The remaining notes are on the crystal's structure and ground state.", "The gap in r²SCAN+rVV10 is typically 20 to 30% too narrow, by our tests.", "With spin–orbit coupling a gap in r²SCAN+rVV10 is usually too narrow, so it needn't be nearer the real one than the gap without."], "values": {"surface_energy_J_per_m2": 0.78, "ionisation_energy_eV": 5.04, "electron_affinity_eV": 3.13, "ionisation_energy_hse06_eV": 5.23, "electron_affinity_hse06_eV": 2.9, "gap_at_face_eV": 1.46, "filled_surface_states_above_valence_top_eV": 0.45, "tensile_surface_stress_averaged_over_directions_N_per_m": 0.6, "outer_atoms_move_out_from_slab_middle_A": {"Ca": -0.21, "Te": 0.08}}, "structure": {"cell": {"a": 7.69, "b": 13.314, "c": 7.684, "beta": 109.51}, "sites": [["Ca", "4i", 0.2599, 0, 0.7449], ["Ca", "8j", 0.2421, 0.3391, 0.7439], ["Te", "2a", 0, 0, 0], ["Te", "4g", 0, 0.3307, 0], ["Te", "4h", 0, 0.1664, 0.5], ["Se", "2d", 0, 0.5, 0.5]], "relaxed_in": "r²SCAN+rVV10", "starting_structure": "a calculated one from the Alexandria database", "slab": {"atoms": 36, "thickness_A": 20.0, "surface_cell": {"a": 7.68, "b": 7.69, "gamma": 70.5}}}, "ground_state": {"method": "r²SCAN+rVV10", "program": "dft", "energy_above_hull_meV_per_atom": 13, "magnetic_order": "none"}, "notes_on_the_results": {"notes": ["The values leave out spin–orbit coupling, which takes the crystal's gap from 1.91 to 1.66 eV, and can move both band edges."]}, "run_times": {"this_property": ["The learned potential PET-OMat, first guess at the structure, which DFT may not use (12 atoms): 10 s on 4 vCPUs (AMD EPYC).", "The learned potential PET-OMat, screening and relaxations of candidate slabs, 3 runs (at most 128 atoms): from 27 s (1 face) to 4.9 min (17 faces) on 16 vCPUs (AMD EPYC), summing to 6.0 min.", "r²SCAN+rVV10 relaxation in a fixed cell, 6 runs (cell with vacuum): from 18 s (24 atoms, 9 k-points, 4 steps) to 89 s (72 atoms, 4 k-points, 5 steps) on 16 vCPUs (AMD EPYC), summing to 5.2 min.", "r²SCAN+rVV10 single point, 8 runs (cell with vacuum): from 11 s (24 atoms, 9 k-points) to 68 s (72 atoms, 6 k-points) on 16 vCPUs (AMD EPYC), summing to 4.1 min.", "r²SCAN+rVV10 single point, 4 runs: from 33 s (24 atoms, 4 k-points, cell with vacuum) to 53 s (12 atoms, 48 k-points) on 4 vCPUs, summing to 2.9 min.", "r²SCAN+rVV10 single point with band energies, 3 runs (cell with vacuum): from 51 s (36 atoms, 9 k-points, bands at 20 k-points) to 2.7 min (72 atoms, 6 k-points, bands at 14 k-points) on 16 vCPUs (AMD EPYC), summing to 6.0 min.", "r²SCAN+rVV10 single point with band energies (12 atoms, 3×3×3 k-mesh, bands at 1 k-point): 15 s on 4 vCPUs (AMD EPYC).", "HSE06 single point with band energies, 2 runs (12 atoms, 3×3×3 k-mesh): 18 s (bands at 3 k-points) and 18 s (bands at 1 k-point) on 16 vCPUs (AMD EPYC).", "HSE06 single point, 3 runs (cell with vacuum): from 46 s (24 atoms, 4 k-points) to 97 s (48 atoms, 2 k-points) on 16 vCPUs (AMD EPYC), summing to 4.0 min.", "Together these used 7.1 vCPU-hours.", "These runs were for 3 cuts of its faces together."]}}